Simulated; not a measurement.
{"formula": "CrB3", "space_group": "R-3m", "property": "relaxed structure and formation energy", "method": {"name": "r²SCAN", "program": "dft", "known_error": "On alloys and other crystals with few anions or none in our tests, it missed measured formation enthalpies by 0.05 eV per atom and volumes by 1.5% on average. Its competing phases and elements may have used one too. Put on one zero, their energies agreed within 0.13 meV per atom in nine of ten, but about one magnetic run in fifty ended in another state."}, "notes": ["A learned potential took the relaxation's first steps, and DFT finished it. No distortion of lower symmetry was looked for, except any that an order of spins or orbitals brings, so the crystal may be unstable against one.", "The hull is built from a list of measured and predicted phases of these elements, in the same method. Most of those were relaxed by a learned potential and then loosely by DFT, which in a few left the potential's cell as it was.", "In our tests the cohesive energies of 22 transition metals missed by 0.4 eV per atom on average, and a compound carries its elements' errors in proportion.", "Our list of phases has no other structure of this formula, so none was compared.", "r²SCAN puts the magnetic metals Cr, Fe and Co too low in energy beside many of their compounds, so one that has been made can seem unstable, most of all where that element is among its competing phases. In our tests, the formation energies of CoSb, Co₂P, Zr₂Co, HfCo₂, FeGe, FeSi and Cr₃Si lay about 0.1 to 0.2 eV per atom above measured ones, but those of Pt's alloys with Cr or Fe (CrPt₃, FePt, FePt₃ and Fe₃Pt) lay about as far below.", "In an intermetallic compound, boride, carbide or silicide of a transition metal, the gap in r²SCAN can be too wide as well as too narrow.", "r²SCAN can choose the wrong magnetic order, or give one to a crystal that really has none."], "structure": {"cell": {"a": 5.106, "c": 8.689}, "sites": [["Cr", "6c", 0, 0, 0.1655], ["B", "18f", 0.3325, 0, 0]], "relaxed_in": "r²SCAN", "before_relaxation": {"source": "a guess, made by putting other elements into another crystal's structure, and relaxing or resizing it with learned potentials", "space_group": "R-3m", "cell": {"a": 5.164, "c": 8.154}, "sites": [["Cr", "6c", 0, 0, 0.1666], ["B", "18f", 0.3334, 0, 0]]}}, "values": {"formation_energy_eV_per_atom": -0.23, "energy_above_hull_meV_per_atom": 71, "cohesive_energy_eV_per_atom": 5.74, "band_gap_eV": 0.7, "gap_is_direct": false, "least_direct_gap_eV": 0.84, "density_g_per_cm3": 4.29, "volume_Å3_per_atom": 8.17, "magnetic_order": "antiferromagnetic", "kind_of_order_is_decided_in_this_method": true, "net_moment_μB_per_formula_unit": 0.0, "dimensions_of_bonding": 3, "is_polar": false, "nearest_neighbours_Å": {"B–B": 1.7, "Cr–B": 2.23}, "neighbours": {"Cr": "12 B (6 at 2.23 and 6 at 2.24 Å) and 4 Cr (1 at 2.88 and 3 at 2.95 Å)", "B": "3 B (2 at 1.70 and 1 at 1.71 Å) and 4 Cr (2 at 2.23 and 2 at 2.24 Å)"}, "lowest_mixture_of_other_formulas": [{"formula": "CrB4", "space_group": "Pnnm", "share_of_atoms": 0.625, "formation_energy_eV_per_atom": -0.271, "structure_is_from": "the Materials Project"}, {"formula": "CrB2", "space_group": "P6/mmm", "share_of_atoms": 0.375, "formation_energy_eV_per_atom": -0.351, "structure_is_from": "the Materials Project"}], "energy_above_that_mixture_meV_per_atom": 71}, "notes_on_the_results": {"notes": ["The formation energy is relative to antiferromagnetic bcc Cr and α-rhombohedral B.", "The band gap is indirect, from a point near k = (0.23, 0.01, 1.37) to the zone-boundary point k = (0, 0.5, 1). The least direct gap lies at the zone-boundary point k = (0, 0.5, 1). Here k is in the reciprocal axes of the conventional cell."]}, "run_times": {"relaxation_and_ground_state": ["The learned potential PET-OMat, first guess at the structure, which DFT may not use (8 atoms): 10 s on 4 vCPUs (AMD EPYC).", "r²SCAN single point, 25 runs: from 5 s (8 atoms, 9×9×9 k-mesh, light settings) to 15 s (16 atoms, 320 k-points, spin-polarised, light settings) on 4 vCPUs (AMD EPYC), summing to 3.9 min.", "r²SCAN single point, 8 runs (spin-polarised, light settings): from 6 s to 13 s (both of those: 16 atoms, 288 k-points) on 16 vCPUs (AMD EPYC), summing to 84 s.", "r²SCAN relaxation, 2 runs (8 atoms, 7 steps): 11 s (9×9×9 k-mesh) and 18 s (7×7×7 k-mesh, spin-polarised) on 4 vCPUs (AMD EPYC).", "r²SCAN relaxation, 3 runs (8 atoms): from 7 s (9×9×9 k-mesh, 7 steps) to 12 s (7×7×7 k-mesh, spin-polarised, 8 steps) on 16 vCPUs (AMD EPYC), summing to 29 s.", "r²SCAN single point with band energies (8 atoms, 9×9×9 k-mesh, bands at 204 k-points, spin-polarised): 11 s on 16 vCPUs (AMD EPYC).", "r²SCAN single point with band energies, 3 runs (8 atoms, 9×9×9 k-mesh, spin-polarised): from 13 s (bands at 21 k-points) to 17 s (bands at 39 k-points) on 4 vCPUs (AMD EPYC), summing to 46 s.", "Together these used 54 vCPU-minutes."]}}